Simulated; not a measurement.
{"material": "A free film of monoclinic (P2₁/c) Hf0.5Zr0.5O2 with (010) faces, 6 layers of cations thick, at its crystal's own lattice, with 1 × (O replaced by 2 F) on each face of the cell", "series": ["A free film of monoclinic (P2₁/c) Hf0.5Zr0.5O2 with (010) faces, 6 layers of cations thick, at its crystal's own lattice, with both faces ended alike. What changes is the ending.", "A free film of Hf0.5Zr0.5O2 with faces that come from the fluorite cube's {100}, 6 layers of cations thick, at its crystal's own lattice, with 1 × (O replaced by 2 F) on each face of the cell. What changes is the phase and its face.", "A free film of a compound in the phase monoclinic (P2₁/c) with (010) faces, 6 layers of cations thick, at its crystal's own lattice, with 1 × (O replaced by 2 F) on each face of the cell. What changes is the compound.", "A free film of monoclinic (P2₁/c) Hf0.5Zr0.5O2 with (010) faces, 6 layers of cations thick, at its crystal's own lattice, with n × (O replaced by 2 F) on each face of the cell. What changes is the number n."], "method": "Plane-wave PAW DFT in VASP 6.6.1, with static nuclei and a 600 eV cutoff, on a neutral periodic film of Zr6Hf6O22F4 with 14 Å of vacuum and a dipole correction. It was cut from the crystal's r²SCAN+rVV10 structure (indexed on a cell of 5.107, 5.209 and 5.268 Å at 90.0°, 99.2° and 90.0°), with a face of 5.107 × 5.268 Å at 80.8°. Hf and Zr fill alternate planes, which cross the film. Energies are on a 2×2 k-mesh that is shifted off Γ. Levels are on a 2×2 one with Γ, which can miss a band's edge, and so are HSE06's energies, as differences from r²SCAN+rVV10's. One-shot HSE06 is HSE06's energy and levels on r²SCAN+rVV10's orbitals, without self-consistency. There is no vibrational energy, substrate or electrode. The learned potential PET-MAD, with an electrostatic term of ours, relaxed 858 arrangements of a face on 1 cut of the crystal, with the inside held, and then 33 whole films. It also relaxed 1 start made from the forms that like films take at another thickness or strain, in a smaller cell or in a like compound, or from its own with Hf and Zr exchanged. With steps from PET-MAD, r²SCAN+rVV10 relaxed 3 structures, and this is the lowest that keeps the phase. The others ended +0.02 and +0.09 eV from it. No larger cell was searched, and no other phase unless this film or a like one fell into it. Every atom was free, with no symmetry. The other functionals' values are single points on that structure and on its crystal's. By our own marks, a film keeps its phase if at most a twentieth of its middle layers' bonds break, as few are new, and as vectors they lie within 0.42 Å of the crystal's on average. A bond that moves by over 1.2 Å counts as broken.", "known_errors": ["We have no measured energy for this sort of ending.", "The crystals' ionisation energies in HSE06, one-shot or self-consistent, against 9 from photoemission on oxides and GaN: 7% off on average (our mark is 10%), and 3 are too large in size; the changes between them are 71% off (mark 50%), and 24 of 27 go the right way. This missed our marks.", "A search with twice the effort, from another seed, found a lower form, by over 0.02 J/m², in 3 of 34 films with an ending or moved ions that keep their phase. The largest gain was 0.09 J/m², or 8% of their mean surface energy.", "The records give the forms so found, but a film with no such start may have missed as much.", "In PBEsol, Quantum ESPRESSO's energies for each area differ from VASP's by 1.1% on average, in 82 of our bare films.", "On average over the 306 of our bare Hf0.5Zr0.5O2 films that had both, one-shot HSE06 differs from self-consistent HSE06 by 0.2% in the energy for each area, +0.05 eV (+0.6%) in the ionisation energy and +0.13 eV (+2.4%) in the gap."], "thickness_at_the_crystal's_density_nm": 1.56, "r²SCAN+rVV10_phase": "Of the 42 bonds that its middle has as cut, it has broken 0, and it has made 0 new. As vectors they lie 0.03 Å from the crystal's. The coordination there is 6.8. So it keeps its phase.", "energies": {"about": "The film's energy over that of its crystal and the gases, for the area of its two faces, so it's their mean. The cell takes up 4 HF and gives off 2 H2O, as free molecules at 0 K.", "surface_energy_J_per_m2": {"r²SCAN+rVV10": 0.371, "r²SCAN": 0.182, "PBEsol": 0.244, "LDA": 0.308, "one-shot HSE06": 0.192, "HSE06": 0.189, "spread_as_percent_of_the_main_value": 51}, "the_compound's_usual_phase": "monoclinic (P2₁/c)", "the_film's_energy_over_that_phase's_crystal_and_the_gases_meV_per_cation": {"r²SCAN+rVV10": 102.6, "r²SCAN": 50.2, "PBEsol": 67.5, "LDA": 85.0, "one-shot HSE06": 53.2, "HSE06": 52.2}, "coverage": "3.76 × (O replaced by 2 F) per nm²", "energy_of_the_change_from_the_bare_film_eV": {"for": "each (O replaced by 2 F)", "r²SCAN+rVV10": -2.183, "r²SCAN": -2.127, "PBEsol": -1.909, "LDA": -2.221, "one-shot HSE06": -1.929, "HSE06": -1.933, "methods_agree_on_the_sign": "yes"}}, "r²SCAN+rVV10_stress": {"about": "The film's stress beyond its crystal's, as the mean of its two faces. It's positive where a face would shrink, and x is along the cell's first axis.", "surface_stress_N_per_m": {"xx": 0.55, "yy": 1.74, "xy": -1.59}}, "levels_eV": {"the_top's_vacuum_over_the_bottom's": {"r²SCAN+rVV10": -0.27, "r²SCAN": -0.27, "PBEsol": -0.24, "LDA": -0.24, "HSE06": -0.29}, "about_the_edges": "Against the vacuum beside each face. The film's own edges are its last filled and first empty levels, wherever in the film they lie. The crystal's edges are those of the bulk, placed by the mean potential at the middle layers' cations, so they leave out surface states and confinement.", "the_film's_own_edges": {"r²SCAN+rVV10": {"top": {"ionisation_energy": 8.09, "electron_affinity": 3.59}, "bottom": {"ionisation_energy": 8.36, "electron_affinity": 3.86}, "gap": 4.5}, "one-shot HSE06": {"top": {"ionisation_energy": 8.83, "electron_affinity": 3.14}, "bottom": {"ionisation_energy": 9.1, "electron_affinity": 3.41}, "gap": 5.69}, "HSE06": {"top": {"ionisation_energy": 8.85, "electron_affinity": 3.26}, "bottom": {"ionisation_energy": 9.14, "electron_affinity": 3.55}, "gap": 5.59}}, "the_crystal's_edges": {"r²SCAN+rVV10": {"top": {"ionisation_energy": 8.01, "electron_affinity": 3.74}, "bottom": {"ionisation_energy": 8.28, "electron_affinity": 4.01}, "gap": 4.27}, "one-shot HSE06": {"top": {"ionisation_energy": 8.74, "electron_affinity": 3.29}, "bottom": {"ionisation_energy": 9.01, "electron_affinity": 3.56}, "gap": 5.45}, "HSE06": {"top": {"ionisation_energy": 8.76, "electron_affinity": 3.41}, "bottom": {"ionisation_energy": 9.06, "electron_affinity": 3.71}, "gap": 5.35}}, "change_in_the_crystal's_ionisation_energy_from_the_bare_film_as_the_faces'_mean": {"r²SCAN+rVV10": -0.02, "one-shot HSE06": -0.02, "HSE06": 0.0, "methods_agree_on_the_sign": "too close to tell"}}, "r²SCAN+rVV10_structure": {"about": "Coordinations are Hoppe's effective ones, with their weighted bond lengths. An anion's charge is Bader's, with its hydrogens'. A face's anions are those down to 1.2 Å under its outer layer of cations.", "space_group_within_0.05_A": "P1", "its_cut_leaves_two_like_faces": true, "the_crystal": {"coordination": 6.7, "bond_A": 2.134, "bader_charge_e": 2.66, "anions": ["4 O on 3 cations at 2.09 Å, -1.31 e", "4 O on 4 cations at 2.20 Å, -1.36 e"]}, "layers_of_cations_from_the_top": {"coordination": [6.0, 6.8, 6.7, 6.8, 6.7, 6.0], "bond_A": [2.094, 2.135, 2.135, 2.135, 2.131, 2.092], "bader_charge_e": [2.68, 2.66, 2.66, 2.66, 2.66, 2.68]}, "spacings_between_them_A": [2.604, 2.606, 2.602, 2.615, 2.603], "their_changes_from_the_crystal's_percent": [0.0, 0.1, -0.1, 0.4, -0.1], "each_face's_anions_and_any_foreign_ones_inside": {"top": ["2 F on 2 cations at 2.13 Å, -0.75 e", "1 O on 2 cations at 1.97 Å, -1.20 e", "1 O on 3 cations at 2.11 Å, -1.31 e"], "bottom": ["2 F on 2 cations at 2.12 Å, -0.75 e", "1 O on 2 cations at 1.97 Å, -1.18 e", "1 O on 3 cations at 2.15 Å, -1.32 e"]}, "cell_A": [[5.107, 0.0, 0.0], [0.842, 5.201, 0.0], [0.0, 0.0, 29.5]], "fractional_positions": {"F": "0.5661 0.9691 0.7619; 0.4785 0.4998 0.7598; 0.0394 0.6494 0.2473; 0.5489 0.4857 0.2381", "O": "0.0612 0.1478 0.7484; 0.9205 0.8163 0.6951; 0.4467 0.5266 0.6766; 0.4445 0.0177 0.6759; 0.9201 0.3256 0.6592; 0.0723 0.6649 0.6046; 0.5525 0.9805 0.5908; 0.5527 0.4852 0.5862; 0.0784 0.1640 0.5710; 0.9275 0.8332 0.5162; 0.4458 0.5218 0.5012; 0.4473 0.0173 0.4993; 0.9222 0.3354 0.4827; 0.0697 0.6635 0.4275; 0.5530 0.9804 0.4143; 0.5498 0.4851 0.4092; 0.0738 0.1603 0.3954; 0.9281 0.8316 0.3371; 0.4429 0.0307 0.3268; 0.4429 0.5307 0.3234; 0.9165 0.3219 0.3023; 0.4812 0.9926 0.2437", "Hf": "0.2765 0.8187 0.7248; 0.7227 0.7044 0.6395; 0.2775 0.7927 0.5514; 0.7219 0.7094 0.4631; 0.2727 0.7939 0.3751; 0.6926 0.7315 0.2841", "Zr": "0.7278 0.2132 0.7167; 0.2759 0.2941 0.6254; 0.7248 0.2094 0.5368; 0.2789 0.2909 0.4487; 0.7311 0.2129 0.3594; 0.2874 0.2917 0.2740"}}, "run_times": ["a crystal's r²SCAN+rVV10 relaxation in VASP, with steps from PET-MAD (12 atoms): 255 s on 16 vCPUs (AMD EPYC).", "a search of the faces with the learned potential PET-MAD, 5 runs (36 to 38 atoms): 128 to 451 s each on 16 vCPUs (AMD EPYC, Intel Xeon).", "a film's r²SCAN+rVV10 relaxation in VASP, with steps from PET-MAD, 4 runs (36 to 38 atoms): 516 to 961 s each on 16 vCPUs (AMD EPYC, Intel Xeon).", "relaxations with the learned potential PET-MAD, 4 runs (36 to 38 atoms): 21 to 38 s each on 8 vCPUs (AMD EPYC, Intel Xeon).", "a film's single points in VASP, in r²SCAN+rVV10, r²SCAN, PBEsol and the LDA, with Bader's charges by critic2, 2 runs (36 to 38 atoms): 613 to 1,166 s each on 16 vCPUs (AMD EPYC, Intel Xeon).", "a film's one-shot HSE06 single point in VASP, after one in r²SCAN+rVV10, 2 runs (36 to 38 atoms): 329 to 365 s each on 16 vCPUs (AMD EPYC, Intel Xeon).", "a film's HSE06 single point in VASP, after one in r²SCAN+rVV10, 2 runs (36 to 38 atoms): 1,974 to 2,469 s each on 32 vCPUs (AMD EPYC, Intel Xeon).", "a crystal's single points in VASP, in r²SCAN+rVV10, r²SCAN, PBEsol and the LDA, with Bader's charges by critic2 (12 atoms): 145 s on 8 vCPUs (Intel Xeon).", "a crystal's one-shot HSE06 single point in VASP, after one in r²SCAN+rVV10, 2 runs (12 atoms): 94 to 210 s each on 8 vCPUs (AMD EPYC, Intel Xeon).", "a crystal's HSE06 single point in VASP, after one in r²SCAN+rVV10 (12 atoms): 1,157 s on 16 vCPUs (AMD EPYC).", "a crystal's single points in VASP, in r²SCAN+rVV10, r²SCAN, PBEsol and the LDA, with Bader's charges by critic2 (12 atoms): 322 s on 16 vCPUs (AMD EPYC).", "a crystal's HSE06 single point in VASP, after one in r²SCAN+rVV10 (12 atoms): 929 s on 32 vCPUs (AMD EPYC).", "a molecule's r²SCAN+rVV10 relaxation in VASP, and its single points in the other functionals, 2 runs (2 to 3 atoms): 457 to 496 s each on 16 vCPUs (AMD EPYC)."]}